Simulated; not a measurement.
{"material": "amorphous SiO₂/largely crystalline HfO₂ with an oxide layer of 75% Mo and 25% La", "family": "dipole layers between amorphous silica and largely crystalline hafnia", "design": {"dopant": "Mo", "codopant": "La", "share": 25}, "added_cations_1e14_per_cm2": {"La": 1.81, "Mo": 5.44}, "method": "Learned potentials made this structure. NEP89 quenched the two films, and PET-MAD relaxed them, and then, with every mass set to 25 u, melted the middle of the stack at 5000 K, held it at 3200 K for 4.5 ps, cooled it to 1400 K in 9 ps and then to 100 K, and relaxed it. r²SCAN at 500 eV (PAW, Γ point, dipole correction) then relaxed it for up to 12 steps, towards 0.12 eV/Å. Atoms tagged 0 stayed where the potentials put them, and those tagged 2 moved as one body. The undoped stacks' and crystalline oxides' values were calculated beforehand in the DFT code, with the same PAW files. A threshold shift is the vacuum step of a blank, which is the same stack with a layer of HfO₂, less this stack's.", "check_against_measurements": "This method missed its check: for six elements, differences between mean shifts were 0.32 V off, where 0.25 was allowed and predicting no change gives 0.44. That supports a large change's direction, and not its size. The other quantities are unchecked. No measured shift was compared for Mo.", "limits": "There is no silicon channel, gate metal or fixed charge, and the layer was put at the interface by hand. The potentials have no explicit long-range electrostatics. PET-MAD's energies favour large dipoles more than r²SCAN's do, so it probably exaggerates differences between layers. The slab's free faces can set its gap. The melt's height is fixed by an assumed volume for each oxide, which the added thickness mostly repeats.", "note": "This is one small glass. Its step scatters from glass to glass by 0.6 to 1.2 V, depending on the layer, so only the mean of many is a prediction. A state's shares are as the DFT code divides it among the atoms, and another division would give other shares.", "zero_of_the_shifts": "The blank only adds HfO₂ to HfO₂, which should shift nothing, yet its vacuum step lies 0.26 ± 0.05 V from that of the stack with no layer, for an unknown cause. So the zero of these shifts is unsure by about that much, and those from the blank were mostly more negative than the measured ones.", "threshold_shift_of_all_cells_V": {"mean": -0.326, "standard_error": 0.084, "cells": 125, "mean_from_the_stack_with_no_layer": -0.053}, "r2SCAN": {"vacuum_step_hafnia_less_silica_eV": -1.507, "slab_gap_eV": 3.088, "highest_filled_state_shares": {"O": 0.95, "Si": 0.0, "Hf": 0.05, "Mo": 0.0, "La": 0.0}, "lowest_empty_state_shares": {"O": 0.38, "Si": 0.0, "Hf": 0.01, "Mo": 0.58, "La": 0.03}, "threshold_shift_V": 0.218, "largest_force_left_eV_per_angstrom": 0.832, "dopants": {"La": {"effective_coordination_number": 4.67, "oxygen_bond_angstrom": 2.383, "share_of_its_oxygens_on_Si": 0.36, "share_of_its_oxygens_on_Hf": 0.0}, "Mo": {"effective_coordination_number": 3.86, "oxygen_bond_angstrom": 1.781, "share_of_its_oxygens_on_Si": 0.05, "share_of_its_oxygens_on_Hf": 0.32}}, "Si_O_Si_bridges": 46, "oxygens_on_one_Si": 4, "O_O_bonds": 0}, "structure_from_the_learned_potentials": {"cell_angstrom": [10.5, 10.5, 30.0], "elements": "O O O Si O Si Si Si Si O O O Si O O Si O O Si O Si O O Si O Si O Si O Si O O O O O Si O O Si O Si O O O O O O Si O O O O O O O Si O Si Si Si Si O Si O O O O O Si O O O O Hf O Hf Hf O O O O O O O O O Hf Hf O O O Hf O Hf O O O O Hf O Hf O O O Hf O Hf Hf O O O O Hf Hf Hf O Hf Hf O Hf O O O Hf Hf Hf O O O Hf O Hf O O O O O O O O Hf O O O O Mo O O Mo O La O O O Mo O O O O Mo O O La O O O O O O Mo Mo O O", "tags": "10100111100101111100001100001000111111010101001000010001111010110101010022122122122221112121112222212211211121221221111211112212122111212111122211111111111111111111111111111", "positions_angstrom": [[2.676, 5.48, 10.111], [8.64, 5.703, 7.331], [2.425, 9.867, 8.826], [5.654, 4.928, 6.521], [6.681, 10.021, 8.631], [5.926, 0.926, 8.895], [0.556, 3.774, 11.742], [2.359, 6.676, 11.171], [1.594, 4.806, 9.069], [6.353, 4.644, 7.968], [8.553, 8.902, 7.213], [8.483, 0.317, 12.243], [1.719, 0.686, 8.312], [3.702, 2.935, 15.324], [7.644, 6.016, 11.513], [9.384, 9.886, 11.3], [4.57, 0.623, 9.773], [0.483, 10.166, 11.472], [2.967, 1.622, 5.743], [2.766, 3.223, 5.432], [8.082, 9.222, 8.71], [2.188, 3.916, 7.801], [7.756, 7.795, 9.459], [1.241, 1.066, 11.206], [8.873, 7.211, 5.184], [7.969, 4.474, 8.178], [9.904, 9.843, 5.172], [2.728, 4.519, 6.386], [9.656, 4.494, 12.114], [0.227, 0.651, 5.713], [0.451, 7.987, 6.553], [4.494, 1.259, 5.25], [4.809, 3.593, 11.206], [9.095, 10.038, 9.679], [8.421, 4.403, 9.7], [2.934, 8.4, 9.08], [1.287, 1.464, 9.633], [6.3, 8.141, 11.637], [8.563, 2.838, 5.79], [2.788, 1.151, 11.742], [8.208, 5.837, 5.76], [6.686, 2.004, 9.838], [2.876, 1.287, 7.337], [5.507, 1.308, 12.103], [8.455, 3.114, 7.404], [5.592, 3.574, 5.656], [1.748, 4.244, 12.689], [9.53, 8.482, 5.999], [0.432, 0.506, 7.329], [6.58, 5.996, 5.713], [1.726, 0.815, 5.051], [1.953, 7.944, 10.277], [4.114, 5.325, 6.647], [0.811, 6.047, 8.34], [7.326, 1.817, 5.375], [7.707, 7.543, 11.065], [4.233, 9.548, 11.971], [4.232, 0.541, 11.359], [4.734, 8.159, 11.297], [1.43, 6.865, 7.088], [6.079, 2.66, 11.199], [1.761, 5.754, 5.937], [8.275, 4.559, 11.303], [0.691, 3.998, 10.118], [8.563, 4.352, 5.104], [3.82, 6.933, 11.914], [5.712, 1.647, 7.488], [4.44, 8.224, 9.687], [5.797, 2.002, 5.918], [8.981, 8.338, 11.676], [2.737, 7.598, 7.718], [9.898, 2.016, 5.409], [8.261, 2.927, 23.136], [9.735, 9.926, 24.52], [1.662, 8.162, 21.249], [9.737, 2.926, 24.52], [1.898, 8.176, 23.417], [4.069, 9.866, 19.244], [0.531, 4.674, 24.888], [3.011, 6.426, 23.133], [1.134, 6.624, 12.218], [5.732, 6.428, 22.939], [8.59, 1.178, 24.949], [3.338, 4.676, 24.947], [8.259, 6.43, 23.137], [8.943, 4.798, 17.755], [5.519, 2.896, 20.794], [2.962, 8.151, 19.526], [0.53, 8.177, 24.891], [7.144, 6.425, 19.407], [5.73, 9.927, 22.939], [5.44, 9.945, 20.801], [4.382, 4.594, 20.992], [0.425, 6.411, 20.877], [0.484, 2.926, 22.932], [5.779, 1.176, 24.896], [3.013, 2.927, 23.132], [8.59, 8.179, 24.949], [4.484, 2.925, 24.523], [4.275, 2.954, 18.913], [7.148, 1.178, 23.424], [3.337, 1.177, 24.946], [1.588, 9.884, 19.317], [9.485, 2.847, 19.203], [7.149, 4.678, 23.423], [1.597, 1.123, 21.246], [5.549, 6.435, 20.798], [0.229, 9.914, 20.772], [0.482, 9.925, 22.934], [6.865, 4.664, 21.306], [0.482, 6.427, 22.934], [8.591, 4.679, 24.948], [8.025, 8.39, 19.48], [7.146, 8.178, 23.426], [1.9, 4.675, 23.417], [2.969, 4.745, 17.397], [2.946, 4.67, 19.566], [2.83, 1.056, 19.508], [1.76, 2.923, 19.436], [4.482, 9.926, 24.524], [4.15, 6.418, 19.307], [6.938, 2.943, 19.354], [9.656, 4.81, 20.805], [8.087, 4.599, 19.586], [1.899, 1.177, 23.416], [9.735, 6.427, 24.52], [6.87, 8.238, 21.242], [5.779, 4.676, 24.893], [4.366, 8.164, 21.054], [4.482, 6.425, 24.523], [5.734, 2.926, 22.939], [8.177, 1.174, 19.55], [9.636, 7.944, 20.649], [4.317, 1.234, 20.935], [3.337, 8.177, 24.945], [0.971, 5.901, 15.562], [0.53, 1.178, 24.888], [9.6, 1.205, 21.057], [6.806, 10.023, 19.299], [1.672, 4.67, 21.302], [0.311, 2.9, 20.806], [3.01, 9.927, 23.133], [8.259, 9.928, 23.136], [5.778, 8.177, 24.898], [7.356, 3.366, 11.899], [2.608, 6.175, 16.405], [6.003, 5.081, 13.951], [8.289, 8.152, 17.462], [9.364, 3.116, 17.081], [5.544, 7.693, 17.015], [7.064, 0.399, 13.9], [5.795, 3.991, 16.659], [7.012, 8.837, 14.882], [1.604, 6.334, 19.295], [6.784, 4.146, 15.214], [6.872, 1.186, 21.262], [9.322, 9.993, 19.289], [0.372, 2.179, 11.958], [2.721, 7.685, 17.282], [7.053, 7.663, 16.252], [2.874, 1.338, 17.438], [5.442, 1.248, 16.654], [3.902, 4.14, 13.255], [0.912, 8.419, 14.366], [9.291, 6.778, 13.968], [8.619, 3.633, 15.413], [3.623, 6.155, 15.006], [8.451, 1.578, 17.355], [0.49, 2.876, 16.743], [4.217, 2.391, 16.938], [0.464, 6.844, 13.968], [7.451, 5.995, 15.809], [6.437, 2.554, 14.463]]}, "structure_after_r2SCAN": {"cell_angstrom": [10.5, 10.5, 30.0], "elements": "O O O Si O Si Si Si Si O O O Si O O Si O O Si O Si O O Si O Si O Si O Si O O O O O Si O O Si O Si O O O O O O Si O O O O O O O Si O Si Si Si Si O Si O O O O O Si O O O O Hf O Hf Hf O O O O O O O O O Hf Hf O O O Hf O Hf O O O O Hf O Hf O O O Hf O Hf Hf O O O O Hf Hf Hf O Hf Hf O Hf O O O Hf Hf Hf O O O Hf O Hf O O O O O O O O Hf O O O O Mo O O Mo O La O O O Mo O O O O Mo O O La O O O O O O Mo Mo O O", "tags": "10100111100101111100001100001000111111010101001000010001111010110101010022122122122221112121112222212211211121221221111211112212122111212111122211111111111111111111111111111", "positions_angstrom": [[2.66, 5.487, 10.112], [8.64, 5.703, 7.331], [2.376, 9.843, 8.843], [5.654, 4.928, 6.521], [6.681, 10.021, 8.631], [5.953, 0.93, 8.891], [0.651, 3.803, 11.682], [2.392, 6.646, 11.237], [1.599, 4.812, 9.056], [6.353, 4.644, 7.968], [8.553, 8.902, 7.213], [8.502, 0.38, 12.281], [1.719, 0.686, 8.312], [3.774, 2.937, 15.226], [7.75, 6.024, 11.567], [9.363, 9.95, 11.303], [4.596, 0.656, 9.767], [0.475, 10.206, 11.484], [2.967, 1.622, 5.743], [2.766, 3.223, 5.432], [8.082, 9.222, 8.71], [2.188, 3.916, 7.801], [7.796, 7.779, 9.443], [1.295, 1.075, 11.223], [8.873, 7.211, 5.184], [7.969, 4.474, 8.178], [9.904, 9.843, 5.172], [2.728, 4.519, 6.386], [9.78, 4.561, 12.092], [0.227, 0.651, 5.713], [0.451, 7.987, 6.553], [4.494, 1.259, 5.25], [5.043, 3.678, 11.096], [9.075, 10.077, 9.677], [8.45, 4.445, 9.686], [2.906, 8.382, 9.101], [1.325, 1.465, 9.647], [6.331, 8.09, 11.59], [8.563, 2.838, 5.79], [2.848, 1.142, 11.75], [8.208, 5.837, 5.76], [6.81, 1.952, 9.812], [2.876, 1.287, 7.337], [5.573, 1.353, 12.069], [8.455, 3.114, 7.404], [5.592, 3.574, 5.656], [1.922, 4.344, 12.461], [9.53, 8.482, 5.999], [0.432, 0.506, 7.329], [6.58, 5.996, 5.713], [1.726, 0.815, 5.051], [1.958, 7.904, 10.327], [4.114, 5.325, 6.647], [0.811, 6.047, 8.34], [7.326, 1.817, 5.375], [7.759, 7.544, 11.053], [4.29, 9.547, 11.934], [4.306, 0.551, 11.363], [4.772, 8.153, 11.263], [1.43, 6.865, 7.088], [6.23, 2.64, 11.162], [1.761, 5.754, 5.937], [8.387, 4.578, 11.29], [0.674, 3.968, 10.048], [8.563, 4.352, 5.104], [3.89, 6.909, 11.884], [5.712, 1.647, 7.488], [4.429, 8.228, 9.664], [5.797, 2.002, 5.918], [9.011, 8.384, 11.638], [2.737, 7.598, 7.718], [9.898, 2.016, 5.409], [8.59, 2.762, 22.878], [10.064, 9.761, 24.262], [1.986, 7.998, 21.01], [10.066, 2.761, 24.262], [2.227, 8.011, 23.159], [4.411, 9.719, 19.028], [0.86, 4.509, 24.63], [3.34, 6.261, 22.874], [1.304, 6.754, 12.457], [6.061, 6.263, 22.681], [8.919, 1.012, 24.691], [3.668, 4.511, 24.689], [8.588, 6.264, 22.878], [9.081, 4.576, 17.402], [5.848, 2.742, 20.546], [3.308, 8.019, 19.317], [0.859, 8.012, 24.633], [7.475, 6.254, 19.151], [6.06, 9.761, 22.681], [5.795, 9.787, 20.549], [4.715, 4.434, 20.745], [0.752, 6.262, 20.62], [0.813, 2.76, 22.674], [6.108, 1.01, 24.638], [3.342, 2.761, 22.874], [8.919, 8.013, 24.691], [4.814, 2.76, 24.264], [4.572, 2.855, 18.643], [7.477, 1.012, 23.166], [3.666, 1.012, 24.688], [1.92, 9.728, 19.085], [9.776, 2.684, 18.896], [7.479, 4.512, 23.164], [1.923, 0.966, 20.993], [5.89, 6.27, 20.543], [0.554, 9.751, 20.522], [0.811, 9.76, 22.675], [7.21, 4.486, 21.039], [0.811, 6.262, 22.676], [8.92, 4.514, 24.69], [8.364, 8.208, 19.199], [7.475, 8.012, 23.168], [2.229, 4.509, 23.159], [3.082, 4.673, 17.189], [3.264, 4.528, 19.316], [3.159, 0.893, 19.272], [2.07, 2.755, 19.171], [4.811, 9.76, 24.265], [4.48, 6.259, 19.077], [7.24, 2.767, 19.078], [9.996, 4.654, 20.481], [8.394, 4.417, 19.307], [2.228, 1.011, 23.158], [10.064, 6.262, 24.262], [7.216, 8.076, 20.978], [6.108, 4.51, 24.635], [4.719, 8.001, 20.824], [4.812, 6.26, 24.265], [6.063, 2.76, 22.68], [8.503, 0.99, 19.279], [9.96, 7.764, 20.379], [4.652, 1.095, 20.677], [3.666, 8.011, 24.687], [0.956, 6.413, 15.742], [0.859, 1.012, 24.63], [9.933, 1.055, 20.784], [7.139, 9.83, 19.022], [2.003, 4.529, 21.028], [0.62, 2.744, 20.524], [3.339, 9.761, 22.875], [8.588, 9.762, 22.878], [6.107, 8.011, 24.64], [7.54, 3.321, 11.861], [2.727, 6.212, 16.359], [5.831, 5.449, 14.037], [8.774, 7.93, 17.197], [9.482, 2.908, 16.745], [6.086, 7.529, 16.598], [7.443, 0.869, 14.154], [5.917, 4.091, 16.523], [7.498, 9.086, 14.838], [1.906, 6.226, 19.007], [6.79, 4.37, 15.03], [7.206, 1.013, 20.998], [9.653, 9.816, 19.054], [0.479, 2.226, 11.993], [3.179, 7.708, 17.147], [7.603, 7.628, 15.865], [3.258, 1.125, 17.198], [5.811, 1.313, 16.222], [4.059, 4.152, 13.088], [1.177, 8.954, 14.329], [9.448, 7.434, 14.088], [8.492, 3.185, 15.171], [3.491, 6.144, 14.825], [8.756, 1.272, 17.096], [0.583, 2.772, 16.256], [4.487, 2.308, 16.703], [0.642, 7.361, 14.101], [7.956, 5.877, 15.335], [6.266, 2.937, 14.069]]}, "run_times": ["melt and quench of 2 cells with the learned potential PET-MAD, 64 runs (173 atoms): 2,351 to 5,609 s each on 4 vCPUs (AMD EPYC, Intel Xeon).", "r²SCAN relaxation, 127 runs (173 atoms): 161 to 933 s each on 16 vCPUs (AMD EPYC, Intel Xeon).", "HSE06 single point, 4 runs (173 atoms): 524 to 1,061 s each on 16 vCPUs (AMD EPYC, Intel Xeon)."]}